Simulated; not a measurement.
{"formula": "Ce3Si2S8Cl", "space_group": "C2/c", "property": "magnetic ordering temperature, exchange couplings and magnons", "method": {"name": "r²SCAN fit to collinear orders' energies, with a classical Monte Carlo", "program": "The DFT code and UppASD 6.0.2", "known_error": "Our tests had too few crystals with such spins to give its error."}, "notes": ["These values belong to the calculated collinear order, which may well not be the real one, and another order would have others.", "The Curie–Weiss temperature is much rougher than an ordering temperature, and can have the wrong sign where couplings compete.", "With the same couplings, quantum spins S would have mean-field and Curie–Weiss temperatures (S + 1)/S times as large as these classical ones.", "An element's sites are numbered as they come in the structure.", "The remaining notes are on the crystal's structure and ground state.", "r²SCAN leaves the 4f electron of trivalent Ce at the Fermi level, which can make an insulator a metal. A partly filled 4f shell has several states in r²SCAN, and a calculation can end in one that is up to 0.1 eV per atom above the lowest.", "r²SCAN can choose the wrong magnetic order, or give one to a crystal that really has none."], "caution": "Some of these results are doubtful; see the notes after them.", "structure": {"cell": {"a": 15.672, "b": 7.73, "c": 11.06, "beta": 96.5}, "sites": [["Ce", "4e", 0, 0.1177, 0.25], ["Ce", "8f", 0.1931, 0.3786, 0.6869], ["Si", "8f", 0.1606, 0.0309, 0.0312], ["S", "8f", 0.0656, 0.1555, 0.5549], ["S", "8f", 0.1465, 0.2487, 0.1419], ["S", "8f", 0.1485, 0.0884, 0.8431], ["S", "8f", 0.2155, 0.4264, 0.4155], ["Cl", "4e", 0, 0.4955, 0.25]], "relaxed_in": "r²SCAN", "starting_structure": "a measured one from the Crystallography Open Database"}, "values": {"neel_temperature_K": null}, "ground_state": {"method": "r²SCAN", "program": "dft", "energy_above_hull_meV_per_atom": 0, "magnetic_order": "antiferromagnetic", "kind_of_order_is_decided_in_this_method": false}, "notes_on_the_results": {"notes": ["The fit is too poor for any of the figures below to be given as a value. Such a misfit comes from couplings of more than two spins, from orbitals that are filled differently in different orders, or from longer couplings than could be fitted.", "The couplings are from the energies of collinear orders, with the relaxed crystal held. 40 runs were made, in cells of up to 56 atoms, of which 9 are left out, for moments that changed their sizes or directions. The k-meshes have 18 to 30 points.", "They are fitted to E = −Σ J e·e over pairs of unit vectors, so a positive J favours parallel spins. There are 7 couplings, out to 5.8 Å, which take in those of longer bonds. Of the couplings, 5 are too small to tell from none, and taken as none. The fit misses the energies by 1.8 meV per spin, where those energies span 8.5 meV per spin. The spins are Ce1 1.0 and Ce2 1.0 μB, by the orders' net moments. Spin–orbit coupling is left out, and the functional describes the f moments of Ce badly, so what follows may be far from the truth.", "The chief couplings in meV, each with the first atom's number of such neighbours and how their spins lie: Ce1–Ce2 −1.52 (2 at 4.98 Å, opposed), −1.43 (2 at 5.03 Å, opposed).", "All of one atom's couplings add up to: Ce1 +5.90, Ce2 +2.95 meV. In such a sum each counts as positive where it favours this order. In the model, parallel spins lie 3.9 meV per spin above this order, with the structure held.", "In the model this order is stable against every small turn, so no spiral, canting or other order lies lower.", "In a classical Monte Carlo (UppASD) it orders at 0.53 K, against 16 K in mean field. Its couplings of over a twentieth of the strongest join the spins only into chains. The Monte Carlo's figure then rests on what little holds the order together, and on the shape of the sample that was simulated, so it isn't given as a value. Whether and where the real crystal orders would also depend on quantum fluctuations and on the anisotropy, which is left out. The Curie–Weiss temperature is −15 K.", "Magnons, by UppASD's linear spin-wave theory without anisotropy: their band is 12 meV wide, and a softer mode lies below the long waves, so no speed is given for them.", "The remaining notes are on the crystal's structure and ground state.", "The magnetic order is undecided, since the lowest states are too close to rank with confidence.", "Beside the open 4f shell of trivalent Ce, the gap in r²SCAN usually opens at the 4f levels, and one of this size was typically a third of HSE06's in our tests."]}, "run_times": {"this_property": ["r²SCAN single point, 30 runs (spin-polarised): from 2.7 min (28 atoms, 30 k-points) to 80 min (56 atoms, 24 k-points) on 16 vCPUs (AMD EPYC), summing to 11 h.", "r²SCAN single point, 10 runs (56 atoms, spin-polarised): from 18 min to 55 min (both of those: 18 k-points) on 32 vCPUs (AMD EPYC), summing to 6.1 h.", "r²SCAN single point, with its SCF unconverged, 3 runs (56 atoms, spin-polarised): from 9.0 min to 13 min (both of those: 24 k-points) on 16 vCPUs (AMD EPYC), summing to 31 min.", "UppASD, classical Heisenberg Monte Carlo temperature scan with the model's ground state and spin waves (6 spins and 8 couplings per cell, supercells of some thousands of spins): 21 s on 16 vCPUs (AMD EPYC).", "Together these used 372 vCPU-hours."]}}